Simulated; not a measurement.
{"material": "AgSbO₃/La₀.₅Y₀.₅Al₀.₅Sc₀.₅O₃ on La₀.₅Y₀.₅Al₀.₅Sc₀.₅O₃(001)", "family": "junctions of perovskite oxides", "design": {"substrate": "La0.5Y0.5Al0.5Sc0.5O3", "face": "001", "first": "AgSbO3", "second": "La0.5Y0.5Al0.5Sc0.5O3"}, "junction": "AgSbO₃/La₀.₅Y₀.₅Al₀.₅Sc₀.₅O₃ on La₀.₅Y₀.₅Al₀.₅Sc₀.₅O₃(001)", "structure": "perovskite", "substrate": "La₀.₅Y₀.₅Al₀.₅Sc₀.₅O₃", "face": "(001)", "method": {"program": "dft", "version": "0.2.0 for most permittivities and relaxations of superlattices", "settings": "PAW at 520 eV. Each layer is relaxed in r²SCAN as a strained bulk crystal. Its band edges are those of a dielectric-dependent hybrid, which is PBE0 with its share of exact exchange set once to the inverse of the layer's electronic permittivity in r²SCAN. r²SCAN adds the shifts from a finer k-mesh and from spin–orbit coupling. The potentials at the atoms of an r²SCAN superlattice line up the two layers, whose middles are held while the interfaces relax, and the barriers are the mean of its two interfaces'."}, "check_against_measurements": {"summary": "The barrier for holes was compared with five measured junctions (Schafranek et al., 2011; Treske et al., 2015; Baniecki et al., 2017; Kim et al., 2019; Hoffmann et al., 2026), which are too few for a verdict. Two of the five are photoemission values that their authors think 0.3 and 0.4 eV too small, and two more junctions were left out since laboratories disagree. Its mean error was 0.58 eV in a value, more than the measured values' mean size of 0.34 eV, and 0.43 eV in a change between two junctions, which beats predicting no change (0.73 eV) only through one of the five. Two barriers calculated as 1.1 eV were measured as 0.16 and 0.30 eV, and one calculated as −0.54 eV as 0.15 eV. HSE06, which hadn't been chosen beforehand, did better on the same five, with 0.37 eV in a value and 0.16 eV in a change. The barrier for electrons did worse than predicting no change, with a mean error of 1.2 eV on six junctions, whose values were derived from valence offsets and gaps, or from tunnelling fits that their authors call underestimates (Kim et al., 2017 and 2019; Cho et al., 2021). Alloys and the gaps are unchecked.", "properties": {"barrier for holes": {"bar": "missed, with too few cases, an error in a change of 0.43 eV, against a bar of 0.35 and 0.73 for predicting no change, and an error in a value of 0.58 eV, against a bar of 0.17", "least_change_taken_as_resolved": "0.75 eV"}}, "failed": {"barrier for electrons": "an error in a change of 0.83 eV, against a bar of 0.13 and 0.27 for predicting no change"}}, "warnings": "An alloy is one small ordered cell, the interfaces are undoped, and the atoms don't vibrate. Whether a layer could be grown, or would relax its strain, separate or take another structure, is untested. Each bulk layer keeps a centre of inversion, so a ferroelectric is calculated unpolarised. The superlattice's free planes can polarise. In five junctions with a titanate, barring their moves in the plane changed the r²SCAN line-up by up to 0.05 eV. Relaxed in the DFT code's r²SCAN, eleven alloys' lattice constants lay from 0.1% below to 0.8% above the interpolated ones, so an alloy's strains can be out by that much. Two B cations in equal amounts are in rock-salt order, whose gap may be far from a random alloy's. The layers share an AO plane at one interface and a BO₂ plane at the other, and the barriers are the mean of the two. Those planes leave no charge even where the cations' valences differ, so any electron gas is left out.", "definitions": "The barrier for electrons is the second layer's conduction edge less the first's, and that for holes is the first's valence edge less the second's. Of the four methods, the last is the result, and the only one that the check against measurements speaks of. The substrate only sets the lattice in the plane. Strain is positive under tension, against a lattice that in an alloy is interpolated linearly between calculated ones.", "barriers_from_the_first_layer_into_the_second_eV": {"r²SCAN": {"electrons": 4.135, "holes": 0.513}, "HSE06": {"electrons": 4.754, "holes": 0.322}, "dielectric-dependent hybrid": {"electrons": 4.865, "holes": 0.737}, "that hybrid with spin–orbit coupling": {"electrons": 4.863, "holes": 0.807}}, "calculated_alignment": "straddling (type I)", "layers": [{"material": "AgSbO₃", "is_an_ordered_model_of_an_alloy": false, "strains_along_the_cell_vectors_in_the_plane_percent": [-0.8, -0.8], "principal_strains_in_the_plane_percent": [-0.8, -0.8], "strain_along_the_growth_percent": 0.65, "mean_bonds_A": {"Sb–O": 1.993}, "mean_B_O_B_angles_degrees": {"in the plane": 153.9, "across the plane": 157.5}, "electronic_permittivity_r2scan": 5.86, "share_of_exact_exchange": 0.171, "orbitals_of_the_edges_r2scan": {"valence": {"O 2s": 0.008, "O 2p": 0.339, "Sb 5p": 0.005, "Ag 4d": 0.644}, "conduction": {"O 2s": 0.184, "O 2p": 0.349, "Sb 5s": 0.223, "Ag 5s": 0.159, "Ag 4d": 0.083}}, "gap_eV": {"r²SCAN": 0.231, "HSE06": 1.106, "dielectric-dependent hybrid": 1.146, "that hybrid with spin–orbit coupling": 1.071}, "structure_before_relaxing_A": {"symbols": ["O", "O", "O", "O", "O", "O", "O", "O", "O", "O", "O", "O", "Sb", "Sb", "Sb", "Sb", "Ag", "Ag", "Ag", "Ag"], "cell": [[5.477, 0.0, 0.0], [0.0, 5.477, 0.0], [0.0, 0.0, 7.845576]], "positions": [[1.232325, 1.506175, -0.196136], [3.970825, 1.232325, 0.196136], [1.506175, 4.244675, -0.196136], [4.244675, 3.970825, 0.196136], [0.273854, 0.0, 1.961394], [2.464646, 2.7385, 1.961394], [1.506175, 1.232325, 4.118924], [4.244675, 1.506175, 3.726652], [1.232325, 3.970825, 4.118924], [3.970825, 4.244675, 3.726652], [-0.273854, 0.0, 5.884182], [3.012354, 2.7385, 5.884182], [0.0, 0.0, 0.0], [2.7385, 2.7385, 0.0], [0.0, 0.0, 3.922788], [2.7385, 2.7385, 3.922788], [2.7385, 0.0, 1.961394], [0.0, 2.7385, 1.961394], [2.7385, 0.0, 5.884182], [0.0, 2.7385, 5.884182]]}, "structure_after_relaxing_A": {"symbols": ["O", "O", "O", "O", "O", "O", "O", "O", "O", "O", "O", "O", "Sb", "Sb", "Sb", "Sb", "Ag", "Ag", "Ag", "Ag"], "cell": [[5.477, 0.0, 0.0], [0.0, 5.477, 0.0], [0.0, 0.036563, 7.858509]], "positions": [[1.119489, 1.655459, 7.581797], [3.857989, 1.119604, 0.276712], [1.619011, 4.393959, 7.581797], [4.357511, 3.858104, 0.276712], [0.390836, 0.009141, 1.964627], [2.347664, 2.747641, 1.964627], [1.619011, 1.137886, 4.205966], [4.357511, 1.637177, 3.652543], [1.119489, 3.876386, 4.205966], [3.857989, 4.375677, 3.652543], [5.086164, 0.027422, 5.893882], [3.129336, 2.765922, 5.893882], [0.0, -0.0, -0.0], [2.7385, 2.7385, -0.0], [0.0, 0.018282, 3.929254], [2.7385, 2.756782, 3.929254], [2.729809, 0.009141, 1.964627], [0.008691, 2.747641, 1.964627], [2.747191, 0.027422, 5.893882], [-0.008691, 2.765922, 5.893882]]}}, {"material": "La₀.₅Y₀.₅Al₀.₅Sc₀.₅O₃", "is_an_ordered_model_of_an_alloy": true, "strains_along_the_cell_vectors_in_the_plane_percent": [0.0, 0.0], "principal_strains_in_the_plane_percent": [0.0, 0.0], "strain_along_the_growth_percent": 0.41, "mean_bonds_A": {"Al–O": 1.923, "Sc–O": 2.085}, "mean_B_O_B_angles_degrees": {"in the plane": 151.4, "across the plane": 150.1}, "electronic_permittivity_r2scan": 4.33, "share_of_exact_exchange": 0.231, "orbitals_of_the_edges_r2scan": {"valence": {"O 2p": 0.96, "La 5p": 0.015, "La 5d": 0.01, "Y 4d": 0.009}, "conduction": {"O 2s": 0.018, "O 2p": 0.047, "Al 3p": 0.01, "Sc 3d": 0.425, "La 5d": 0.132, "La 4f": 0.231, "Y 4d": 0.135}}, "gap_eV": {"r²SCAN": 4.879, "HSE06": 6.182, "dielectric-dependent hybrid": 6.747, "that hybrid with spin–orbit coupling": 6.74}, "structure_before_relaxing_A": {"symbols": ["O", "O", "O", "O", "O", "O", "O", "O", "O", "O", "O", "O", "Al", "Sc", "Sc", "Al", "La", "Y", "La", "Y"], "cell": [[5.477, 0.0, 0.0], [0.0, 5.477, 0.0], [0.0, 0.0, 7.746]], "positions": [[1.232325, 1.506175, -0.193641], [3.970825, 1.232325, 0.193641], [1.506175, 4.244675, -0.193641], [4.244675, 3.970825, 0.193641], [0.273862, 0.0, 1.9365], [2.464638, 2.7385, 1.9365], [1.232325, 1.506175, 4.066641], [3.970825, 1.232325, 3.679359], [1.506175, 4.244675, 4.066641], [4.244675, 3.970825, 3.679359], [-0.273862, 0.0, 5.8095], [3.012362, 2.7385, 5.8095], [0.0, 0.0, 0.0], [2.7385, 2.7385, 0.0], [0.0, 0.0, 3.873], [2.7385, 2.7385, 3.873], [2.7385, 0.0, 1.9365], [0.0, 2.7385, 1.9365], [2.7385, 0.0, 5.8095], [0.0, 2.7385, 5.8095]]}, "structure_after_relaxing_A": {"symbols": ["O", "O", "O", "O", "O", "O", "O", "O", "O", "O", "O", "O", "Al", "Sc", "Sc", "Al", "La", "Y", "La", "Y"], "cell": [[5.477, 0.0, 0.0], [0.0, 5.477, 0.0], [0.064978, -0.034606, 7.777595]], "positions": [[1.107458, 1.551371, 7.374778], [3.962748, 1.100175, 0.315905], [1.579229, 4.342219, 7.461689], [4.43452, 3.891022, 0.402816], [0.435067, 0.209756, 1.858477], [2.193718, 2.772701, 2.027846], [1.234996, 1.64174, 4.318019], [3.873972, 1.209276, 3.547541], [1.668006, 4.233118, 4.230054], [4.306982, 3.800653, 3.459575], [5.106911, -0.244362, 5.919118], [3.34826, 2.669692, 5.749749], [-0.0, 0.0, 0.0], [2.7385, 2.7385, -0.0], [0.032489, -0.017303, 3.888797], [2.770989, 2.721197, 3.888797], [2.796899, -0.205103, 1.95123], [-0.052016, 2.478416, 1.920449], [2.745078, 0.170497, 5.826365], [0.116994, 2.963977, 5.857145]]}}], "superlattice": {"thicknesses_A": {"AgSbO₃": 21.6, "La₀.₅Y₀.₅Al₀.₅Sc₀.₅O₃": 25.3}, "atoms_held": [1, 3, 6, 8, 11, 14, 17, 20, 23, 26, 29, 31, 34, 36, 39, 42, 45, 48, 51, 53, 56, 59, 63, 66, 70, 73, 76, 79, 82, 85, 89, 92, 95, 98, 102, 105, 108, 111, 115, 118], "structure_before_relaxing_A": {"symbols": ["O", "O", "O", "O", "O", "O", "O", "O", "O", "O", "O", "O", "O", "O", "O", "O", "O", "O", "O", "O", "O", "O", "O", "O", "O", "O", "O", "O", "O", "O", "O", "O", "O", "Sb", "Sb", "Sb", "Sb", "Sb", "Sb", "Sb", "Sb", "Sb", "Sb", "Sb", "Ag", "Ag", "Ag", "Ag", "Ag", "Ag", "Ag", "Ag", "Ag", "Ag", "Ag", "O", "O", "O", "O", "O", "O", "O", "O", "O", "O", "O", "O", "O", "O", "O", "O", "O", "O", "O", "O", "O", "O", "O", "O", "O", "O", "O", "O", "O", "O", "O", "O", "O", "O", "O", "O", "O", "O", "O", "Al", "Al", "Al", "Sc", "Sc", "Sc", "Sc", "Sc", "Sc", "Sc", "Al", "Al", "Al", "La", "La", "La", "Y", "Y", "Y", "La", "La", "La", "La", "Y", "Y", "Y"], "cell": [[5.477, 0.0, 0.0], [0.0, 5.477, 0.0], [0.211178, -0.011921, 46.888083]], "positions": [[1.330668, 1.606975, 46.611372], [1.119489, 1.655459, 7.581797], [1.119489, 1.692022, 15.440306], [3.857989, 1.156167, 8.135221], [3.857989, 1.19273, 15.99373], [1.83019, 4.345475, 46.611372], [1.619011, 4.393959, 7.581797], [1.619011, 4.430522, 15.440306], [4.357511, 3.894667, 8.135221], [4.357511, 3.93123, 15.99373], [0.390836, 0.009141, 1.964627], [0.390836, 0.045704, 9.823136], [0.390836, 0.082267, 17.681645], [2.347664, 2.747641, 1.964627], [2.347664, 2.784204, 9.823136], [2.347664, 2.820767, 17.681645], [1.619011, 1.137886, 4.205966], [1.619011, 1.174449, 12.064475], [1.619011, 1.211012, 19.922984], [4.357511, 1.637177, 3.652543], [4.357511, 1.67374, 11.511052], [4.357511, 1.710303, 19.369561], [1.119489, 3.876386, 4.205966], [1.119489, 3.912949, 12.064475], [1.119489, 3.949512, 19.922984], [3.857989, 4.375677, 3.652543], [3.857989, 4.41224, 11.511052], [3.857989, 4.448803, 19.369561], [5.086164, 0.027422, 5.893882], [5.086164, 0.063985, 13.752391], [3.129336, 2.765922, 5.893882], [3.129336, 2.802485, 13.752391], [3.129336, 2.839048, 21.6109], [0.0, -0.0, 0.0], [5.477, 0.036563, 7.858509], [5.477, 0.073126, 15.717018], [2.7385, 2.775063, 7.858509], [2.7385, 2.811626, 15.717018], [5.477, 0.018282, 3.929254], [5.477, 0.054845, 11.787763], [5.477, 0.091408, 19.646272], [2.7385, 2.756782, 3.929254], [2.7385, 2.793345, 11.787763], [2.7385, 2.829908, 19.646272], [2.729809, 0.009141, 1.964627], [2.729809, 0.045704, 9.823136], [2.729809, 0.082267, 17.681645], [5.485691, 2.747641, 1.964627], [5.485691, 2.784204, 9.823136], [5.485691, 2.820767, 17.681645], [2.747191, 0.027422, 5.893882], [2.747191, 0.063985, 13.752391], [5.468309, 2.765922, 5.893882], [5.468309, 2.802485, 13.752391], [5.468309, 2.839048, 21.6109], [1.058725, 1.677874, 23.152482], [1.123703, 1.643268, 30.930077], [1.188681, 1.608662, 38.707672], [3.978993, 1.192072, 23.871204], [4.043971, 1.157466, 31.648799], [4.108949, 1.12286, 39.426394], [3.962748, 1.100175, 0.315905], [1.530496, 4.468722, 23.239393], [1.595474, 4.434116, 31.016988], [1.660452, 4.39951, 38.794583], [4.450765, 3.982919, 23.958115], [4.515743, 3.948313, 31.73571], [4.580721, 3.913707, 39.513305], [4.43452, 3.891022, 0.402816], [0.451312, 0.301653, 25.413776], [0.51629, 0.267047, 33.191371], [0.581268, 0.232441, 40.968966], [2.209963, 2.864598, 25.583145], [2.274941, 2.829992, 33.36074], [2.339919, 2.795386, 41.138335], [1.251241, 1.733637, 27.873318], [1.316219, 1.699031, 35.650913], [1.381197, 1.664425, 43.428508], [3.890217, 1.301173, 27.10284], [3.955195, 1.266567, 34.880435], [4.020173, 1.231961, 42.65803], [1.684251, 4.325015, 27.785353], [1.749229, 4.290409, 35.562948], [1.814207, 4.255803, 43.340543], [4.323227, 3.89255, 27.014874], [4.388205, 3.857944, 34.792469], [4.453183, 3.823338, 42.570064], [5.058178, 5.359141, 21.696822], [5.123156, 5.324535, 29.474417], [5.188134, 5.289929, 37.252012], [5.253112, 5.255323, 45.029607], [3.364505, 2.761589, 29.305048], [3.429483, 2.726983, 37.082643], [3.494461, 2.692377, 44.860238], [5.493245, 0.091897, 23.555299], [5.558223, 0.057291, 31.332894], [5.623201, 0.022685, 39.110489], [2.754745, 2.830397, 23.555299], [2.819723, 2.795791, 31.332894], [2.884701, 2.761185, 39.110489], [2.7385, 2.7385, 0.0], [5.525734, 0.074594, 27.444096], [5.590712, 0.039988, 35.221691], [5.65569, 0.005382, 42.999286], [2.787234, 2.813094, 27.444096], [2.852212, 2.778488, 35.221691], [2.91719, 2.743882, 42.999286], [2.813144, 5.363794, 25.506529], [2.878122, 5.329188, 33.284124], [2.9431, 5.294582, 41.061719], [5.441229, 2.570313, 25.475748], [5.506207, 2.535707, 33.253343], [5.571185, 2.501101, 41.030938], [2.696345, 0.297, 21.604069], [2.761323, 0.262394, 29.381664], [2.826301, 0.227788, 37.159259], [2.891279, 0.193182, 44.936854], [0.133239, 3.055874, 29.412444], [0.198217, 3.021268, 37.190039], [0.263195, 2.986662, 44.967634]]}, "structure_after_relaxing_A": {"symbols": ["O", "O", "O", "O", "O", "O", "O", "O", "O", "O", "O", "O", "O", "O", "O", "O", "O", "O", "O", "O", "O", "O", "O", "O", "O", "O", "O", "O", "O", "O", "O", "O", "O", "Sb", "Sb", "Sb", "Sb", "Sb", "Sb", "Sb", "Sb", "Sb", "Sb", "Sb", "Ag", "Ag", "Ag", "Ag", "Ag", "Ag", "Ag", "Ag", "Ag", "Ag", "Ag", "O", "O", "O", "O", "O", "O", "O", "O", "O", "O", "O", "O", "O", "O", "O", "O", "O", "O", "O", "O", "O", "O", "O", "O", "O", "O", "O", "O", "O", "O", "O", "O", "O", "O", "O", "O", "O", "O", "O", "Al", "Al", "Al", "Sc", "Sc", "Sc", "Sc", "Sc", "Sc", "Sc", "Al", "Al", "Al", "La", "La", "La", "Y", "Y", "Y", "La", "La", "La", "La", "Y", "Y", "Y"], "cell": [[5.477, 0.0, 0.0], [0.0, 5.477, 0.0], [0.211178, -0.011921, 46.888083]], "positions": [[1.273475, 1.519669, 46.382877], [1.119489, 1.655459, 7.581797], [1.118283, 1.691322, 15.453253], [3.857989, 1.156167, 8.135221], [3.868745, 1.209154, 16.001395], [1.704897, 4.282493, 46.421909], [1.619011, 4.393959, 7.581797], [1.609172, 4.425495, 15.41679], [4.357511, 3.894667, 8.135221], [4.34463, 3.94108, 15.981301], [0.433285, 0.033802, 1.989457], [0.390836, 0.045704, 9.823136], [0.39173, 0.019452, 17.668483], [2.330296, 2.759022, 2.079083], [2.347664, 2.784204, 9.823136], [2.333937, 2.868307, 17.653812], [1.599921, 1.158484, 4.26968], [1.619011, 1.174449, 12.064475], [1.627452, 1.21692, 19.862784], [4.353258, 1.635657, 3.659796], [4.357511, 1.67374, 11.511052], [4.356767, 1.705813, 19.291012], [1.130585, 3.920855, 4.27817], [1.119489, 3.912949, 12.064475], [1.192628, 4.015218, 19.989096], [3.885634, 4.377849, 3.655369], [3.857989, 4.41224, 11.511052], [3.801138, 4.517908, 19.424903], [5.061747, 0.040942, 5.918453], [5.086164, 0.063985, 13.752391], [3.146729, 2.77526, 5.90945], [3.129336, 2.802485, 13.752391], [3.106798, 2.820915, 21.493988], [-0.018602, -0.019347, 0.070734], [5.477, 0.036563, 7.858509], [5.474144, 0.071687, 15.703574], [2.7385, 2.775063, 7.858509], [2.737302, 2.815047, 15.693954], [5.479946, 0.034373, 3.969246], [5.477, 0.054845, 11.787763], [5.472854, 0.092066, 19.619327], [2.728554, 2.771086, 3.966157], [2.7385, 2.793345, 11.787763], [2.753972, 2.837677, 19.581643], [2.756634, 0.016224, 1.97773], [2.729809, 0.045704, 9.823136], [2.72452, 0.084594, 17.636346], [5.482518, 2.742009, 1.956511], [5.485691, 2.784204, 9.823136], [5.486903, 2.829941, 17.658374], [2.745714, 0.029464, 5.906174], [2.747191, 0.063985, 13.752391], [5.468749, 2.768628, 5.90506], [5.468309, 2.802485, 13.752391], [5.493899, 2.848965, 21.831737], [1.191537, 1.525368, 23.31977], [1.123703, 1.643268, 30.930077], [1.188257, 1.608233, 38.702954], [4.025252, 1.184847, 23.834663], [4.043971, 1.157466, 31.648799], [4.111269, 1.121013, 39.408025], [3.799079, 0.964643, 0.160177], [1.566079, 4.464712, 23.421405], [1.595474, 4.434116, 31.016988], [1.659864, 4.394471, 38.784855], [4.390434, 4.057342, 23.984946], [4.515743, 3.948313, 31.73571], [4.580614, 3.910923, 39.497132], [4.493281, 3.760875, 0.135673], [0.419457, 0.295777, 25.486277], [0.51629, 0.267047, 33.191371], [0.580633, 0.223318, 40.923808], [2.240272, 2.837278, 25.618149], [2.274941, 2.829992, 33.36074], [2.349769, 2.787475, 41.105662], [1.259733, 1.734986, 27.899416], [1.316219, 1.699031, 35.650913], [1.367098, 1.651214, 43.346911], [3.892769, 1.296669, 27.15133], [3.955195, 1.266567, 34.880435], [4.020503, 1.221816, 42.612878], [1.697096, 4.326101, 27.795093], [1.749229, 4.290409, 35.562948], [1.799831, 4.244467, 43.265159], [4.344548, 3.877439, 27.041648], [4.388205, 3.857944, 34.792469], [4.459332, 3.806083, 42.559147], [5.160468, 5.565645, 21.552407], [5.123773, 5.321845, 29.494944], [5.188134, 5.289929, 37.252012], [5.263061, 5.279834, 44.939463], [3.366289, 2.769351, 29.323936], [3.429483, 2.726983, 37.082643], [3.454753, 2.658746, 44.818926], [5.538479, 0.061608, 23.649389], [5.558223, 0.057291, 31.332894], [5.621565, 0.020231, 39.084158], [2.737578, 2.784961, 23.596905], [2.819723, 2.795791, 31.332894], [2.887701, 2.757112, 39.089811], [2.744277, 2.751683, 0.132604], [5.527144, 0.078807, 27.477302], [5.590712, 0.039988, 35.221691], [5.661698, -0.005173, 42.913378], [2.802099, 2.810986, 27.470157], [2.852212, 2.778488, 35.221691], [2.907099, 2.736094, 42.963918], [2.814516, 5.372671, 25.545388], [2.878122, 5.329188, 33.284124], [2.940043, 5.285465, 41.021966], [5.463572, 2.586001, 25.472426], [5.506207, 2.535707, 33.253343], [5.580497, 2.494714, 40.994056], [2.733053, 0.105127, 21.7911], [2.764989, 0.263953, 29.391896], [2.826301, 0.227788, 37.159259], [2.886118, 0.207306, 44.850268], [0.134038, 3.055781, 29.410005], [0.198217, 3.021268, 37.190039], [0.210507, 2.961672, 44.863159]]}}, "run_times": ["r²SCAN relaxation of a strained layer in the DFT code, 4 runs (20 atoms): 51 to 95 s each on 16 vCPUs (Intel Xeon).", "r²SCAN bands and permittivity of a strained layer in the DFT code, 2 runs (20 atoms): 72 to 135 s each on 16 vCPUs (AMD EPYC, Intel Xeon).", "r²SCAN, HSE06, dielectric-dependent hybrid and spin–orbit levels of a strained layer in the DFT code, 2 runs (20 atoms): 188 to 421 s each on 16 vCPUs (Intel Xeon).", "r²SCAN relaxation of the superlattice (120 atoms): 274 s on 16 vCPUs (Intel Xeon)."]}